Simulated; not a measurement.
{"material": "amorphous Si₀.₇Zr₀.₃O₂ on 4H-SiC", "family": "amorphous insulators on GaN and silicon carbide", "design": {"channel": "4H-SiC", "host": "Si", "guest": "Zr", "share": 0.3, "nitrogen": 0}, "what": "one cell of amorphous Si₀.₇Zr₀.₃O₂", "formula": "Zr11O74Si26", "method": "Quenched from the melt with the learned potential PET-MAD, which also gave the vibrations, and relaxed with its cell in r²SCAN (our DFT code). The gap with vibrations is from one snapshot, so its difference from the gap at rest is noisy. A gap is at Γ. It passes over one filled level for every 20 anions, and up to as many empty ones that are spread over fewer than ten atoms. The optical permittivity is from r²SCAN in VASP.", "check_against_measurements": {"summary": "Barriers for holes were compared with 18 photoemission values from three groups, mostly of simple oxides on GaN. A change of insulator within one group's values was 0.63 eV off, against 1.03 eV for predicting no change, but among the metal oxides alone it was hardly better than predicting no change. Barriers for electrons failed the same check (1.6 eV off, no better than no change), and oxynitrides, the interface's own dipole and the other properties are unchecked.", "properties": {"barrier for holes": {"bar": "missed, with an error in a change of 0.63 eV, where 0.5 was allowed and predicting no change gives 1.03", "least_change_taken_as_resolved": "0.65 eV"}}, "failed": {"barrier for electrons": "an error in a change of 1.63 eV, against a bar of 0.50 and 1.60 for predicting no change"}}, "known_limit": "Against 12 measured cases on GaN and SiC, ten of this method's conduction edges were within about 0.8 eV, as often high as low. MgO's was about 3 eV too low, and that of an oxide of Al and Ti 1.5 eV too high. So a change in the barrier for electrons between insulators was no better than predicting none.", "caveats": ["By our own rule, a cell is partly crystallised if its cations' strongest Bragg peak is over half a perfect crystal's. Glassy ones have 0.15 to 0.4 of it, and some lie between.", "The hybrid's gaps of these glasses can miss those of real films by about 2 eV either way. Silica's is 9.9 eV against a measured 8.9 (Afanas'ev and Stesmans, 2000), and MgO's barriers on GaN are 2.3 eV for holes and 0.1 for electrons, against a measured 1.2 and 2.8 (Supardan and colleagues, 2019)."], "quench_ps": 13.8, "partly_crystallised": false, "density_g_cm3": 2.778, "optical_permittivity_zz": 2.51, "gap_ev": {"r2scan": 4.976, "hse06": 6.13, "dielectric_dependent_pbe0": 8.403, "dielectric_dependent_pbe0_with_vibrations": 7.965}, "cations": {"Si": {"anions_around": 4.0, "median_bond_angstrom": 1.62}, "Zr": {"anions_around": 5.636, "median_bond_angstrom": 2.06}}, "largest_force_left_ev_angstrom": 0.035, "structure_from_learned_potential": {"lattice_angstrom": [[12.035, 0.0, 0.0], [0.0, 12.035, 0.0], [0.0, 0.0, 12.035]], "sites_fractional": [["O", 0.3346, 0.5682, 0.4683], ["O", 0.8825, 0.7489, 0.7219], ["O", 0.8723, 0.8002, 0.9396], ["Si", 0.9969, 0.0993, 0.1252], ["O", 0.5192, 0.1867, 0.0559], ["Zr", 0.581, 0.9107, 0.8359], ["Si", 0.5952, 0.2962, 0.0625], ["O", 0.2598, 0.6647, 0.272], ["O", 0.4077, 0.7385, 0.6169], ["O", 0.2748, 0.1794, 0.1805], ["O", 0.5401, 0.2132, 0.6181], ["O", 0.2623, 0.2499, 0.9579], ["O", 0.285, 0.8872, 0.2203], ["O", 0.8289, 0.7637, 0.3249], ["O", 0.5719, 0.5721, 0.5085], ["Zr", 0.7843, 0.6052, 0.0122], ["Si", 0.9962, 0.0356, 0.7009], ["Zr", 0.2276, 0.0533, 0.5369], ["O", 0.0594, 0.3178, 0.314], ["Zr", 0.3322, 0.0469, 0.2637], ["O", 0.92, 0.6931, 0.1228], ["Si", 0.4012, 0.8378, 0.5324], ["Si", 0.9243, 0.816, 0.0642], ["Si", 0.9462, 0.8121, 0.8191], ["O", 0.2259, 0.4524, 0.3218], ["O", 0.2417, 0.1812, 0.6374], ["O", 0.4816, 0.0287, 0.1941], ["O", 0.4228, 0.5225, 0.2654], ["Si", 0.4951, 0.0522, 0.0619], ["O", 0.0782, 0.8132, 0.2914], ["O", 0.0351, 0.1425, 0.7823], ["O", 0.065, 0.3538, 0.8953], ["Si", 0.6055, 0.6389, 0.812], ["O", 0.0642, 0.0044, 0.191], ["O", 0.1803, 0.0121, 0.3713], ["O", 0.4089, 0.18, 0.7983], ["Zr", 0.4437, 0.5747, 0.6042], ["O", 0.8649, 0.9001, 0.1468], ["Si", 0.2121, 0.2381, 0.0788], ["O", 0.4936, 0.5852, 0.7677], ["O", 0.6746, 0.0889, 0.4847], ["Si", 0.5457, 0.4953, 0.2188], ["O", 0.6841, 0.6623, 0.7028], ["O", 0.0654, 0.7518, 0.8481], ["O", 0.7164, 0.2719, 0.1203], ["Zr", 0.0854, 0.6884, 0.1888], ["Si", 0.316, 0.5496, 0.3408], ["Si", 0.0711, 0.9491, 0.3161], ["Si", 0.6865, 0.287, 0.8357], ["O", 0.9678, 0.9401, 0.7946], ["O", 0.1435, 0.6408, 0.0265], ["O", 0.2519, 0.8271, 0.9532], ["Zr", 0.8372, 0.0569, 0.4615], ["O", 0.8905, 0.0541, 0.6217], ["Si", 0.3197, 0.9399, 0.9134], ["Si", 0.8148, 0.3605, 0.1428], ["O", 0.5206, 0.8874, 0.4932], ["O", 0.3698, 0.0146, 0.0161], ["O", 0.8518, 0.3581, 0.2717], ["O", 0.6811, 0.5652, 0.8985], ["O", 0.4648, 0.4085, 0.6213], ["O", 0.6726, 0.8172, 0.1803], ["O", 0.4573, 0.7624, 0.2378], ["O", 0.6628, 0.3774, 0.5146], ["Si", 0.7511, 0.7059, 0.4199], ["Si", 0.5863, 0.7308, 0.2379], ["O", 0.2319, 0.0198, 0.8493], ["O", 0.7717, 0.5723, 0.4358], ["O", 0.7069, 0.8805, 0.7241], ["O", 0.9251, 0.3435, 0.0616], ["O", 0.9214, 0.0847, 0.0155], ["Zr", 0.5273, 0.0482, 0.517], ["O", 0.97, 0.9727, 0.3966], ["Si", 0.1271, 0.4099, 0.2461], ["Zr", 0.2448, 0.1742, 0.8037], ["O", 0.53, 0.022, 0.6929], ["O", 0.5955, 0.6134, 0.1674], ["O", 0.9, 0.2075, 0.4289], ["O", 0.0996, 0.9994, 0.6233], ["O", 0.6234, 0.4583, 0.3205], ["O", 0.6591, 0.3596, 0.727], ["O", 0.9307, 0.1675, 0.2188], ["Zr", 0.0388, 0.4628, 0.0068], ["O", 0.7681, 0.7738, 0.5347], ["O", 0.4179, 0.8978, 0.8369], ["Si", 0.9351, 0.2617, 0.3149], ["O", 0.0607, 0.8289, 0.0549], ["Si", 0.5805, 0.346, 0.6177], ["O", 0.92, 0.5509, 0.943], ["O", 0.5845, 0.9888, 0.9844], ["O", 0.3335, 0.8061, 0.4184], ["O", 0.7722, 0.4843, 0.1156], ["O", 0.1699, 0.3653, 0.1228], ["Si", 0.1384, 0.761, 0.9598], ["Si", 0.5217, 0.1479, 0.7381], ["Zr", 0.9589, 0.2176, 0.9148], ["Si", 0.66, 0.4936, 0.4456], ["O", 0.5345, 0.3969, 0.1292], ["Si", 0.3351, 0.7849, 0.2872], ["O", 0.6237, 0.3422, 0.9402], ["O", 0.6271, 0.718, 0.3647], ["O", 0.3859, 0.0887, 0.417], ["O", 0.6296, 0.165, 0.8163], ["O", 0.3365, 0.9449, 0.586], ["O", 0.5948, 0.7544, 0.8818], ["Si", 0.7801, 0.8697, 0.251], ["O", 0.8171, 0.2683, 0.8568], ["O", 0.0912, 0.1766, 0.0603], ["Si", 0.7567, 0.7701, 0.6696], ["O", 0.7596, 0.9731, 0.3268], ["O", 0.0564, 0.5187, 0.2017]]}, "structure_after_r2scan": {"lattice_angstrom": [[12.111, -0.312, -0.083], [-0.312, 12.288, -0.14], [-0.083, -0.14, 11.73]], "sites_fractional": [["O", 0.345, 0.5783, 0.471], ["O", 0.8692, 0.745, 0.7243], ["O", 0.8737, 0.8006, 0.9434], ["Si", 0.9942, 0.1009, 0.1249], ["O", 0.5146, 0.19, 0.0434], ["Zr", 0.5719, 0.912, 0.8309], ["Si", 0.5935, 0.2978, 0.0609], ["O", 0.2635, 0.6671, 0.2681], ["O", 0.4481, 0.748, 0.6138], ["O", 0.274, 0.1828, 0.1783], ["O", 0.5346, 0.2194, 0.6181], ["O", 0.2566, 0.2518, 0.9549], ["O", 0.2934, 0.8848, 0.2171], ["O", 0.8261, 0.7631, 0.3299], ["O", 0.5806, 0.571, 0.5077], ["Zr", 0.7799, 0.5988, 0.0333], ["Si", 0.0023, 0.0269, 0.7009], ["Zr", 0.2374, 0.0389, 0.5363], ["O", 0.0605, 0.3217, 0.3135], ["Zr", 0.3317, 0.0491, 0.2542], ["O", 0.9194, 0.6923, 0.1281], ["Si", 0.4223, 0.8415, 0.5282], ["Si", 0.928, 0.8129, 0.0702], ["Si", 0.9423, 0.8089, 0.8201], ["O", 0.2222, 0.4635, 0.3299], ["O", 0.2537, 0.1693, 0.6345], ["O", 0.4856, 0.0425, 0.1953], ["O", 0.418, 0.5257, 0.2583], ["Si", 0.4945, 0.0584, 0.0584], ["O", 0.0782, 0.8179, 0.2895], ["O", 0.0424, 0.1362, 0.7829], ["O", 0.0577, 0.3556, 0.8984], ["Si", 0.588, 0.6462, 0.83], ["O", 0.0657, 0.0088, 0.1836], ["O", 0.1837, 0.0096, 0.3663], ["O", 0.4123, 0.1668, 0.8054], ["Zr", 0.4557, 0.5814, 0.6083], ["O", 0.8734, 0.8963, 0.1554], ["Si", 0.2095, 0.2449, 0.0805], ["O", 0.476, 0.5865, 0.7829], ["O", 0.6871, 0.1095, 0.4798], ["Si", 0.5371, 0.4924, 0.2119], ["O", 0.6643, 0.6622, 0.7153], ["O", 0.0581, 0.7486, 0.8447], ["O", 0.705, 0.2726, 0.1337], ["Zr", 0.0888, 0.6887, 0.1926], ["Si", 0.3184, 0.5581, 0.3404], ["Si", 0.0696, 0.9515, 0.3098], ["Si", 0.6956, 0.2913, 0.8334], ["O", 0.9723, 0.9334, 0.7948], ["O", 0.1363, 0.6416, 0.0252], ["O", 0.2498, 0.8242, 0.9516], ["Zr", 0.8416, 0.0567, 0.4614], ["O", 0.8939, 0.0431, 0.6235], ["Si", 0.3146, 0.9381, 0.9113], ["Si", 0.8109, 0.357, 0.1552], ["O", 0.5337, 0.9058, 0.4836], ["O", 0.3671, 0.0127, 0.0194], ["O", 0.8512, 0.3472, 0.2861], ["O", 0.6638, 0.583, 0.9207], ["O", 0.4729, 0.4165, 0.6222], ["O", 0.6816, 0.8048, 0.1705], ["O", 0.4617, 0.7612, 0.2145], ["O", 0.6612, 0.3779, 0.5099], ["Si", 0.7428, 0.7005, 0.4177], ["Si", 0.5864, 0.725, 0.2257], ["O", 0.2257, 0.0136, 0.8515], ["O", 0.7687, 0.571, 0.4228], ["O", 0.701, 0.8763, 0.7279], ["O", 0.9173, 0.3421, 0.0699], ["O", 0.9172, 0.0855, 0.0121], ["Zr", 0.539, 0.0627, 0.505], ["O", 0.9693, 0.9764, 0.3889], ["Si", 0.1269, 0.4153, 0.2469], ["Zr", 0.248, 0.1644, 0.8042], ["O", 0.5351, 0.0281, 0.6837], ["O", 0.5948, 0.6059, 0.1594], ["O", 0.9149, 0.2048, 0.4407], ["O", 0.1028, 0.9924, 0.6209], ["O", 0.6105, 0.4522, 0.3155], ["O", 0.6654, 0.3649, 0.7269], ["O", 0.9301, 0.1617, 0.2252], ["Zr", 0.0271, 0.464, 0.0092], ["O", 0.7528, 0.7629, 0.5389], ["O", 0.4088, 0.9045, 0.8275], ["Si", 0.9391, 0.2587, 0.322], ["O", 0.0637, 0.8246, 0.0583], ["Si", 0.5815, 0.3504, 0.6177], ["O", 0.9048, 0.5426, 0.9507], ["O", 0.5806, 0.996, 0.9802], ["O", 0.358, 0.7979, 0.4115], ["O", 0.7724, 0.4791, 0.1359], ["O", 0.174, 0.3699, 0.1246], ["Si", 0.1344, 0.7582, 0.958], ["Si", 0.5223, 0.1486, 0.7375], ["Zr", 0.9601, 0.2158, 0.9115], ["Si", 0.658, 0.4903, 0.4404], ["O", 0.5246, 0.3948, 0.1188], ["Si", 0.3469, 0.7852, 0.2768], ["O", 0.6417, 0.3466, 0.9439], ["O", 0.6208, 0.7139, 0.3576], ["O", 0.3881, 0.0864, 0.4132], ["O", 0.632, 0.1727, 0.8145], ["O", 0.3411, 0.9314, 0.5815], ["O", 0.5738, 0.7644, 0.8899], ["Si", 0.7821, 0.8642, 0.2542], ["O", 0.8244, 0.2697, 0.8478], ["O", 0.0853, 0.1852, 0.0634], ["Si", 0.7434, 0.7646, 0.6762], ["O", 0.7532, 0.9644, 0.3314], ["O", 0.0569, 0.5184, 0.2004]]}, "run_times": ["r²SCAN and HSE06 on the channel's crystal in our DFT code (8 atoms): 8 s on 16 vCPUs (Intel Xeon).", "melt, quench and vibrations of the glass with PET-MAD, 6 runs (111 atoms): 1,100 to 2,789 s each on 4 vCPUs (AMD EPYC, Intel Xeon).", "r²SCAN relaxation of the glass in our DFT code, 6 runs (111 atoms): 137 to 367 s each on 16 vCPUs (AMD EPYC, Intel Xeon).", "levels of the glass in our DFT code, once with HSE06 and twice with dielectric-dependent PBE0, 6 runs (111 atoms): 236 to 490 s each on 16 vCPUs (AMD EPYC, Intel Xeon).", "melt and quench of the insulator on the channel with PET-MAD, 10 runs (282 atoms): 1,177 to 1,919 s each on 16 vCPUs (AMD EPYC).", "r²SCAN relaxation of the stack in our DFT code, 10 runs (378 atoms): 155 to 318 s each on 16 vCPUs (AMD EPYC, Intel Xeon)."]}